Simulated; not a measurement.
{"formula": "CdSiAs2", "space_group": "I-42d", "property": "relaxed structure and ground state", "method": {"name": "revPBE+D3", "program": "dft", "in_general": "The crystal is relaxed with density functional theory in a plane-wave PAW code, using revPBE+D3, with spin. That is revPBE, a GGA functional, with the D3(BJ) correction for dispersion forces. DFT starts from a learned potential's guess (PET-MAD or PET-OMat) where that lies near the starting structure, and from the starting structure too where the guess goes far. A few collinear magnetic orders are tried wherever a moment survives, and the relaxation keeps the starting symmetry unless such an order lowers it. All this is at 0 K, for perfectly ordered crystals, without zero-point energy, spin–orbit coupling or a Hubbard U."}, "values": {"volume_Å3_per_atom": 23.3, "density_g_per_cm3": 5.17, "formation_energy_eV_per_atom": -0.043, "band_gap_eV": 0.85, "least_direct_gap_eV": 0.85, "magnetic_order": "none"}, "structure": {"cell": {"a": 5.883, "c": 10.772}, "sites": [["Cd", "4a", 0, 0, 0], ["Si", "4b", 0, 0, 0.5], ["As", "8d", 0.2894, 0.25, 0.125]], "relaxed_in": "revPBE+D3", "starting_structure": "a calculated one from the Materials Project", "before_relaxation": {"space_group": "I-42d", "cell": {"a": 5.915, "c": 10.983}, "sites": [["Cd", "4a", 0, 0, 0], ["Si", "4b", 0, 0, 0.5], ["As", "8d", 0.2907, 0.25, 0.125]]}}, "notes_on_the_results": {"notes": ["Relaxed CdSiAs₂: space group I-42d, 8 atoms in the primitive cell, 23.30 Å³ per atom, 5.17 g/cm³", "Neighbours: Cd has 4 As at 2.62 Å [CdAs₄ tetrahedron, angles 105 to 118°]. Si has 4 As at 2.35 Å [SiAs₄ tetrahedron]. As has 2 Si at 2.35 Å (116° apart) and 2 Cd at 2.62 Å. The shortest Cd–Cd distance is 3.99 Å, Cd–Si 3.99 Å and Si–Si 3.99 Å.", "Formation energy: −0.043 eV per atom, from hcp Cd (space group P6_3/mmc), Si (space group Fd-3m) and grey As (space group R-3m).", "Magnetism: no moments survive from a start with parallel spins.", "Band gap (revPBE+D3): 0.85 eV, direct, at Γ."]}, "run_times": {"this_calculation": ["revPBE+D3 single point, 3 runs (8 atoms): from 10 s (200 k-points) to 12 s (256 k-points) on 4 vCPUs (AMD EPYC), summing to 33 s.", "revPBE+D3 relaxation (8 atoms, 5×5×5 k-mesh, 5 steps): 13 s on 4 vCPUs (AMD EPYC).", "revPBE+D3 single point with band energies, 2 runs (8 atoms, 147 k-points): 9 s (bands at 3 k-points) and 20 s (bands at 70 k-points) on 4 vCPUs.", "s-dftd3, D3 dispersion energies at several volumes (8 atoms): 1 s on 4 vCPUs (AMD EPYC).", "Together these used 5.1 vCPU-minutes."]}}